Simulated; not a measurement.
{"formula": "La4GeP2S", "space_group": "P2/m", "property": "band gap", "method": {"name": "HSE06, without phonons or spin–orbit coupling", "program": "dft", "known_error": "In our tests HSE06 closed several narrow gaps, of up to 0.3 eV, and an optical one of 0.75 eV. A zero can also be false where the real crystal has a lower symmetry."}, "notes": ["The calculation keeps the crystal's symmetry, so it could miss a gap that needs orbitals or charges to order, or atoms to pair."], "structure": {"cell": {"a": 7.419, "b": 4.275, "c": 7.436, "beta": 109.34}, "sites": [["La", "2m", 0.2466, 0, 0.7442], ["La", "2n", 0.2532, 0.5, 0.2551], ["Ge", "1a", 0, 0, 0], ["P", "1f", 0, 0.5, 0.5], ["P", "1g", 0.5, 0, 0.5], ["S", "1e", 0.5, 0.5, 0]], "relaxed_in": "r²SCAN+rVV10", "starting_structure": "a calculated one from the Alexandria database"}, "values": {"band_gap_eV": 0.0}, "ground_state": {"method": "r²SCAN+rVV10", "program": "dft", "energy_above_hull_meV_per_atom": 28, "band_gap_eV": 0.0, "magnetic_order": "none"}, "run_times": {"this_property": ["HSE06 single point with band energies (8 atoms, 80 k-points, bands at 10 k-points): 35 s on 16 vCPUs (AMD EPYC)."]}}